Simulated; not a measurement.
{"material": "amorphous SiO₂/largely crystalline HfO₂ with an oxide layer of 50% In and 50% Mo", "family": "dipole layers between amorphous silica and largely crystalline hafnia", "design": {"dopant": "Mo", "codopant": "In", "share": 50}, "added_cations_1e14_per_cm2": {"In": 3.63, "Mo": 3.63}, "method": "Learned potentials made this structure. NEP89 quenched the two films, and PET-MAD relaxed them, and then, with every mass set to 25 u, melted the middle of the stack at 5000 K, held it at 3200 K for 4.5 ps, cooled it to 1400 K in 9 ps and then to 100 K, and relaxed it. r²SCAN at 500 eV (PAW, Γ point, dipole correction) then relaxed it for up to 12 steps, towards 0.12 eV/Å. Atoms tagged 0 stayed where the potentials put them, and those tagged 2 moved as one body. The undoped stacks' and crystalline oxides' values were calculated beforehand in the DFT code, with the same PAW files. A threshold shift is the vacuum step of a blank, which is the same stack with a layer of HfO₂, less this stack's.", "check_against_measurements": "This method missed its check: for six elements, differences between mean shifts were 0.32 V off, where 0.25 was allowed and predicting no change gives 0.44. That supports a large change's direction, and not its size. The other quantities are unchecked. No measured shift was compared for In. No measured shift was compared for Mo.", "limits": "There is no silicon channel, gate metal or fixed charge, and the layer was put at the interface by hand. The potentials have no explicit long-range electrostatics. PET-MAD's energies favour large dipoles more than r²SCAN's do, so it probably exaggerates differences between layers. The slab's free faces can set its gap. The melt's height is fixed by an assumed volume for each oxide, which the added thickness mostly repeats.", "note": "This is one small glass. Its step scatters from glass to glass by 0.6 to 1.2 V, depending on the layer, so only the mean of many is a prediction. A state's shares are as the DFT code divides it among the atoms, and another division would give other shares.", "zero_of_the_shifts": "The blank only adds HfO₂ to HfO₂, which should shift nothing, yet its vacuum step lies 0.26 ± 0.05 V from that of the stack with no layer, for an unknown cause. So the zero of these shifts is unsure by about that much, and those from the blank were mostly more negative than the measured ones. This layer's mean shift is negative from the blank and positive from the stack with no layer, so the calculation doesn't show which way it moves a threshold.", "threshold_shift_of_all_cells_V": {"mean": -0.236, "standard_error": 0.079, "cells": 126, "mean_from_the_stack_with_no_layer": 0.022}, "r2SCAN": {"vacuum_step_hafnia_less_silica_eV": -2.358, "slab_gap_eV": 2.584, "highest_filled_state_shares": {"Si": 0.0, "O": 0.96, "Hf": 0.03, "In": 0.0, "Mo": 0.0}, "lowest_empty_state_shares": {"Si": 0.0, "O": 0.36, "Hf": 0.03, "In": 0.01, "Mo": 0.6}, "threshold_shift_V": 0.664, "largest_force_left_eV_per_angstrom": 0.158, "dopants": {"In": {"effective_coordination_number": 4.57, "oxygen_bond_angstrom": 2.109, "share_of_its_oxygens_on_Si": 0.5, "share_of_its_oxygens_on_Hf": 0.5}, "Mo": {"effective_coordination_number": 3.96, "oxygen_bond_angstrom": 1.788, "share_of_its_oxygens_on_Si": 0.29, "share_of_its_oxygens_on_Hf": 0.29}}, "Si_O_Si_bridges": 40, "oxygens_on_one_Si": 16, "O_O_bonds": 0}, "structure_from_the_learned_potentials": {"cell_angstrom": [10.5, 10.5, 30.0], "elements": "Si O O O O O Si O O O O O Si Si O Si O O O Si O O O Si O Si Si Si O O Si Si O Si Si Si O O O Si Si O Si O O Si O O O O O Si O Si O O O O Si O Si O Si O O O O O O O O O O O O O O O Hf Hf O O O O O Hf Hf Hf Hf O O O O O O O Hf O Hf Hf O Hf O Hf Hf O O O O O Hf O O O O O O Hf O O O Hf O O Hf Hf O Hf O O Hf O Hf Hf O Hf O O O O O O Hf Hf In O O O O O Mo O O Mo Mo O O O O O O Mo O In O In O O In O", "tags": "11011111001111111000010010000111011000100000100000101010101000101110011111122212122121211121221121222221222111211212211212111112221221221112221111111111111111111111111111", "positions_angstrom": [[10.34, 3.06, 11.462], [8.313, 2.146, 17.714], [5.498, 1.942, 7.834], [4.16, 4.002, 11.386], [9.903, 2.495, 12.954], [3.63, 7.889, 9.963], [2.535, 6.825, 9.47], [8.523, 7.26, 14.02], [8.62, 5.064, 6.734], [3.021, 6.167, 8.041], [2.563, 4.737, 13.243], [9.446, 4.384, 11.194], [4.961, 8.531, 10.597], [9.257, 2.094, 14.408], [5.534, 3.279, 13.561], [6.41, 9.148, 18.801], [5.718, 1.897, 11.4], [2.45, 4.68, 5.832], [6.457, 4.384, 8.063], [3.416, 8.642, 6.295], [3.221, 0.674, 7.474], [8.183, 5.719, 9.328], [1.993, 8.897, 7.091], [6.089, 3.212, 7.012], [5.525, 7.666, 11.827], [8.752, 9.887, 7.356], [2.376, 6.126, 6.526], [6.188, 8.374, 7.846], [5.011, 3.895, 6.008], [3.658, 1.52, 9.898], [2.602, 4.534, 11.647], [4.314, 1.041, 11.314], [9.232, 0.253, 6.057], [8.105, 5.248, 10.879], [9.317, 7.213, 15.389], [0.744, 7.982, 7.618], [3.233, 3.182, 7.827], [9.786, 8.64, 7.529], [1.112, 7.559, 9.149], [7.53, 5.58, 7.85], [8.826, 3.444, 6.636], [0.48, 1.343, 7.674], [0.002, 1.269, 6.115], [3.533, 9.895, 5.265], [2.325, 5.753, 10.646], [3.462, 3.5, 6.228], [7.404, 2.807, 6.164], [4.726, 8.61, 7.229], [8.807, 0.345, 8.676], [3.287, 2.171, 5.321], [6.835, 4.286, 11.298], [3.953, 1.818, 8.376], [5.915, 1.363, 15.528], [2.821, 0.724, 5.868], [2.878, 8.086, 16.176], [9.991, 2.781, 5.708], [8.719, 0.602, 14.469], [9.069, 2.975, 8.178], [5.616, 3.438, 11.869], [6.768, 6.92, 7.428], [9.789, 1.638, 8.735], [0.836, 6.633, 6.688], [6.283, 2.847, 14.993], [7.237, 9.408, 7.182], [10.279, 2.499, 15.646], [10.129, 1.935, 10.293], [0.402, 7.499, 14.888], [3.229, 7.18, 5.614], [1.272, 0.677, 5.354], [7.924, 6.595, 11.732], [1.394, 10.34, 14.914], [6.103, 8.574, 9.439], [3.676, 5.256, 21.041], [4.056, 8.89, 21.236], [1.008, 2.323, 20.396], [10.146, 5.411, 24.686], [2.089, 5.417, 24.725], [7.657, 3.669, 22.917], [0.314, 0.373, 20.622], [0.941, 0.162, 24.306], [8.826, 5.332, 21.167], [10.183, 3.661, 22.728], [2.09, 8.911, 24.725], [7.056, 2.947, 20.218], [4.89, 5.423, 24.667], [2.626, 9.219, 18.196], [3.521, 8.916, 23.19], [5.443, 3.889, 20.627], [2.5, 3.595, 19.818], [9.115, 1.756, 21.013], [4.892, 1.922, 24.668], [2.533, 10.473, 19.793], [10.183, 7.163, 22.729], [4.932, 7.168, 22.708], [3.839, 2.169, 21.02], [3.4, 0.219, 17.158], [8.774, 5.419, 23.213], [1.033, 4.932, 20.698], [8.773, 1.919, 23.213], [0.941, 7.164, 24.307], [7.659, 7.171, 22.917], [6.182, 0.171, 24.3], [4.89, 8.92, 24.664], [0.8, 7.026, 20.719], [0.942, 3.663, 24.308], [2.403, 0.163, 22.907], [4.931, 3.666, 22.712], [4.431, 3.712, 18.882], [2.374, 2.444, 18.154], [0.966, 5.072, 16.023], [6.183, 3.67, 24.3], [0.6, 8.972, 20.997], [2.063, 5.108, 18.429], [7.33, 5.421, 24.73], [7.322, 7.816, 18.845], [2.405, 3.666, 22.91], [10.146, 8.919, 24.685], [7.995, 5.963, 19.421], [3.617, 5.526, 16.258], [2.092, 1.912, 24.725], [6.071, 5.979, 13.865], [6.183, 7.171, 24.297], [8.951, 8.56, 16.297], [6.206, 5.777, 20.486], [4.267, 2.106, 17.356], [7.599, 1.264, 19.243], [4.777, 8.908, 18.829], [3.522, 1.916, 23.193], [7.333, 1.922, 24.735], [7.655, 0.172, 22.918], [4.475, 0.232, 20.438], [7.33, 8.922, 24.731], [3.521, 5.418, 23.193], [4.426, 7.084, 20.417], [2.402, 7.166, 22.906], [8.773, 8.922, 23.211], [9.716, 7.226, 19.494], [3.009, 2.389, 15.699], [5.386, 1.251, 18.854], [4.93, 0.169, 22.712], [10.15, 1.913, 24.681], [10.181, 0.159, 22.726], [9.907, 3.669, 20.593], [9.751, 8.768, 18.123], [8.941, 3.92, 16.846], [4.676, 6.396, 18.468], [9.392, 4.48, 18.831], [9.293, 10.321, 19.382], [6.476, 8.808, 14.143], [7.097, 10.075, 17.649], [1.845, 8.645, 14.772], [9.049, 5.925, 16.288], [6.966, 4.998, 17.899], [5.415, 5.627, 17.06], [1.977, 6.032, 16.958], [5.547, 3.718, 16.175], [3.364, 1.332, 12.561], [7.918, 3.125, 14.82], [0.778, 10.092, 17.734], [6.57, 10.014, 20.201], [0.999, 7.569, 17.659], [6.818, 7.304, 13.154], [2.653, 8.406, 13.319], [1.382, 1.331, 16.544], [6.044, 6.95, 16.25], [7.252, 10.152, 15.532], [4.666, 9.991, 11.167], [2.52, 7.466, 19.753], [3.212, 2.902, 13.823], [1.426, 3.42, 11.361]]}, "structure_after_r2SCAN": {"cell_angstrom": [10.5, 10.5, 30.0], "elements": "Si O O O O O Si O O O O O Si Si O Si O O O Si O O O Si O Si Si Si O O Si Si O Si Si Si O O O Si Si O Si O O Si O O O O O Si O Si O O O O Si O Si O Si O O O O O O O O O O O O O O O Hf Hf O O O O O Hf Hf Hf Hf O O O O O O O Hf O Hf Hf O Hf O Hf Hf O O O O O Hf O O O O O O Hf O O O Hf O O Hf Hf O Hf O O Hf O Hf Hf O Hf O O O O O O Hf Hf In O O O O O Mo O O Mo Mo O O O O O O Mo O In O In O O In O", "tags": "11011111001111111000010010000111011000100000100000101010101000101110011111122212122121211121221121222221222111211212211212111112221221221112221111111111111111111111111111", "positions_angstrom": [[10.571, 3.095, 11.344], [8.536, 2.151, 17.341], [5.498, 1.942, 7.834], [4.364, 4.032, 11.229], [10.243, 2.542, 12.846], [3.684, 7.934, 9.956], [2.58, 6.882, 9.447], [8.679, 7.258, 14.016], [8.62, 5.064, 6.734], [3.021, 6.167, 8.041], [2.77, 4.759, 13.102], [9.674, 4.429, 11.102], [5.047, 8.487, 10.612], [9.593, 2.11, 14.264], [5.802, 3.311, 13.378], [6.896, 9.097, 18.53], [5.875, 1.878, 11.24], [2.45, 4.68, 5.832], [6.457, 4.384, 8.063], [3.416, 8.642, 6.295], [3.221, 0.674, 7.474], [8.274, 5.753, 9.278], [1.993, 8.897, 7.091], [6.089, 3.212, 7.012], [5.631, 7.56, 11.805], [8.752, 9.887, 7.356], [2.376, 6.126, 6.526], [6.188, 8.374, 7.846], [5.011, 3.895, 6.008], [3.722, 1.455, 9.896], [2.796, 4.543, 11.51], [4.476, 1.005, 11.266], [9.232, 0.253, 6.057], [8.301, 5.24, 10.803], [9.696, 7.264, 15.226], [0.744, 7.982, 7.618], [3.233, 3.182, 7.827], [9.786, 8.64, 7.529], [1.141, 7.59, 9.155], [7.53, 5.58, 7.85], [8.826, 3.444, 6.636], [0.48, 1.343, 7.674], [0.002, 1.269, 6.115], [3.533, 9.895, 5.265], [2.433, 5.804, 10.616], [3.462, 3.5, 6.228], [7.404, 2.807, 6.164], [4.726, 8.61, 7.229], [8.807, 0.345, 8.676], [3.287, 2.171, 5.321], [7.059, 4.24, 11.161], [3.953, 1.818, 8.376], [6.229, 1.406, 15.305], [2.821, 0.724, 5.868], [3.324, 8.073, 15.729], [9.991, 2.781, 5.708], [9.062, 0.619, 14.3], [9.069, 2.975, 8.178], [5.809, 3.421, 11.69], [6.768, 6.92, 7.428], [9.789, 1.638, 8.735], [0.836, 6.633, 6.688], [6.617, 2.885, 14.767], [7.237, 9.408, 7.182], [10.626, 2.535, 15.492], [10.231, 1.939, 10.256], [0.681, 7.581, 14.519], [3.229, 7.18, 5.614], [1.272, 0.677, 5.354], [8.105, 6.556, 11.715], [1.661, 10.36, 14.911], [6.166, 8.53, 9.442], [4.232, 5.236, 20.797], [4.622, 8.87, 20.988], [1.546, 2.34, 20.127], [10.768, 5.403, 24.438], [2.711, 5.409, 24.477], [8.279, 3.661, 22.669], [0.796, 0.389, 20.098], [1.563, 0.154, 24.058], [9.389, 5.346, 20.912], [10.806, 3.653, 22.481], [2.712, 8.903, 24.477], [7.586, 2.962, 19.964], [5.513, 5.415, 24.419], [3.133, 9.256, 17.992], [4.144, 8.908, 22.943], [5.952, 3.867, 20.365], [3.004, 3.642, 19.542], [9.674, 1.743, 20.731], [5.514, 1.914, 24.421], [3.103, 10.447, 19.605], [10.805, 7.155, 22.481], [5.554, 7.16, 22.46], [4.404, 2.178, 20.803], [3.867, 0.207, 16.931], [9.396, 5.411, 22.965], [1.559, 4.942, 20.398], [9.396, 1.911, 22.965], [1.564, 7.156, 24.06], [8.282, 7.163, 22.67], [6.804, 0.163, 24.053], [5.513, 8.912, 24.417], [1.292, 6.993, 20.462], [1.565, 3.655, 24.06], [3.025, 0.155, 22.659], [5.553, 3.658, 22.464], [4.92, 3.669, 18.647], [2.85, 2.43, 17.951], [1.519, 5.289, 15.622], [6.806, 3.662, 24.052], [0.893, 8.959, 20.481], [2.546, 5.132, 18.066], [7.953, 5.413, 24.482], [7.963, 7.869, 18.63], [3.028, 3.658, 22.662], [10.769, 8.911, 24.437], [8.525, 5.919, 19.144], [4.149, 5.618, 15.916], [2.715, 1.904, 24.477], [6.282, 6.006, 13.947], [6.806, 7.163, 24.049], [9.457, 8.611, 16.164], [6.736, 5.772, 20.173], [4.742, 2.121, 17.112], [8.001, 1.269, 18.932], [5.28, 8.757, 18.558], [4.145, 1.908, 22.945], [7.956, 1.914, 24.487], [8.278, 0.164, 22.671], [5.004, 0.246, 20.239], [7.953, 8.914, 24.483], [4.144, 5.41, 22.945], [4.951, 7.078, 20.154], [3.025, 7.158, 22.658], [9.396, 8.914, 22.964], [10.299, 7.04, 19.126], [3.382, 2.429, 15.562], [5.83, 1.244, 18.63], [5.552, 0.161, 22.464], [10.773, 1.905, 24.434], [10.804, 0.151, 22.478], [10.428, 3.642, 20.362], [10.219, 8.734, 17.992], [9.283, 3.944, 16.607], [5.131, 6.267, 18.221], [9.842, 4.348, 18.591], [9.588, 10.355, 19.063], [6.724, 8.881, 13.919], [7.418, 10.073, 17.356], [2.137, 8.708, 14.496], [9.603, 5.972, 16.166], [7.468, 5.078, 17.552], [5.908, 5.758, 16.736], [2.523, 6.145, 16.638], [5.954, 3.768, 15.969], [3.596, 1.335, 12.549], [8.247, 3.15, 14.586], [1.23, 10.283, 17.893], [7.016, 9.989, 19.918], [1.582, 7.764, 17.369], [7.0, 7.281, 13.093], [2.811, 8.688, 12.956], [1.772, 1.381, 16.415], [6.52, 7.242, 16.224], [7.562, 10.185, 15.3], [4.853, 9.958, 11.193], [3.024, 7.435, 19.556], [3.48, 2.977, 13.697], [1.654, 3.413, 11.184]]}, "run_times": ["melt and quench of 2 cells with the learned potential PET-MAD, 64 runs (170 atoms): 1,964 to 9,350 s each on 4 vCPUs (AMD EPYC, Intel Xeon).", "r²SCAN relaxation, 128 runs (170 atoms): 116 to 1,309 s each on 16 vCPUs (AMD EPYC, Intel Xeon).", "HSE06 single point, 4 runs (170 atoms): 805 to 995 s each on 16 vCPUs (Intel Xeon)."]}